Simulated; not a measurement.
{"formula": "SnV(PO4)2", "space_group": "P2_1/m", "property": "altermagnetism and spin splitting", "method": {"name": "r²SCAN+U (U = 1 eV on V)", "program": "dft", "known_error": "Its classing of a given order agreed with a second analysis for all 137 antiferromagnets in our tests, so it is as sure as the calculated order and structure."}, "notes": ["The values leave out spin–orbit coupling.", "The remaining notes are on the crystal's structure and ground state.", "In our tests on oxides, the gap in r²SCAN with a U missed measured ones by 0.5 eV on average, and was about as often too wide as too narrow.", "r²SCAN+U can choose the wrong magnetic order, or give one to a crystal that really has none."], "values": {"is_altermagnet": false, "largest_spin_moment_within_a_sphere_μB": 2.23}, "structure": {"cell": {"a": 4.922, "b": 5.879, "c": 9.961, "beta": 90.46}, "sites": [["Sn", "2e", 0.0621, 0.25, 0.2242], ["V", "2e", 0.4357, 0.25, 0.7293], ["P", "2e", 0.6351, 0.25, 0.4101], ["P", "2e", 0.8881, 0.25, 0.9132], ["O", "2e", 0.1889, 0.25, 0.8968], ["O", "2e", 0.3311, 0.25, 0.3752], ["O", "2e", 0.6751, 0.25, 0.5582], ["O", "2e", 0.8101, 0.25, 0.0623], ["O", "4f", 0.256, 0.5437, 0.1592], ["O", "4f", 0.2159, 0.5483, 0.6643]], "relaxed_in": "r²SCAN+U (U = 1 eV on V)", "starting_structure": "a calculated one from the Materials Project"}, "ground_state": {"method": "r²SCAN+U", "program": "dft", "energy_above_hull_meV_per_atom": 87, "magnetic_order": "antiferromagnetic"}, "notes_on_the_results": {"notes": ["In the calculated order, spins are parallel out to 4.92 Å, and opposed in half of the V–V pairs at 5.47 Å and in all at 5.88 Å. The real crystal's pattern can be another.", "It isn't an altermagnet, since a translation takes one spin's atoms to the other's, which makes the two spins' bands the same at every k-point. None of the orders that were searched is one."]}}